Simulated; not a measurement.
{"formula": "NpTe", "space_group": "Fm-3m", "property": "magnetic ground state among collinear orders", "method": {"name": "r²SCAN+rVV10", "program": "dft", "known_error": "On compounds of Ce, Yb and the actinides in our tests, it told rightly whether a magnet has a net moment or is an antiferromagnet in 29 of 41, and gave moments to 30 of 43 that have no magnetic order."}, "notes": ["The moments are spins alone, and a site's is that within a sphere whose radius is about 0.4 of its atom's shortest bond.", "The values with spin–orbit coupling rest on a further run, with no atom moved and the spins started along c. All the others leave it out. A small change in an actinide's spin doesn't show that the coupling matters little.", "A partly filled 5f shell has several states in r²SCAN, and a calculation can end in one that is up to 0.1 eV per atom above the lowest, with another gap and another ranking of the magnetic orders. In our tests, r²SCAN's volumes for metals with moments on uranium, plutonium or americium ran from 6% too small to 15% too large.", "The moments on neptunium are the spins alone, without the orbital moment, which opposes the spin and is usually as large or larger. The real moments on neptunium, and their order, may be quite different, and in many such metals they vanish.", "DFT can miss strong correlation in the 5f bands of neptunium, so the real states at the Fermi level may be quite different.", "r²SCAN+rVV10 can give a metal moments that are too large, or that the real one lacks, and can choose the wrong order."], "caution": "Some of these results are doubtful; see the notes after them.", "structure": {"cell": {"a": 6.271}, "sites": [["Np", "4a", 0, 0, 0], ["Te", "4b", 0.5, 0.5, 0.5]], "relaxed_in": "r²SCAN+rVV10", "starting_structure": "a calculated one from the Materials Project"}, "values": {"magnetic_order": "antiferromagnetic", "kind_of_order_is_decided_in_this_method": false, "net_moment_μB_per_formula_unit": 0.0, "site_moments_μB": {"Np": [3.96, -3.96]}, "with_spin_orbit": {"sizes_of_spin_moments_μB": {"Np": 3.79}}, "without_it_on_the_same_k_points": {"sizes_of_spin_moments_μB": {"Np": 3.96}}, "list_of_orders_from_another_structure_or_filling": [{"order": "the ground state's order (spins opposed in half of the Np–Np pairs at 4.42 Å and all at 6.25 Å)", "energy_meV_per_magnetic_atom": -377}, {"order": "spins opposed in 2/3 of the Np–Np pairs at 4.42 Å and 1/3 at 6.25 Å", "energy_meV_per_magnetic_atom": -166}, {"order": "spins opposed in 2/3 of the Np–Np pairs at 4.42 Å and none at 6.25 Å", "energy_meV_per_magnetic_atom": -30}, {"order": "parallel spins", "energy_meV_per_magnetic_atom": 0}]}, "ground_state": {"method": "r²SCAN+rVV10", "program": "dft", "energy_above_hull_meV_per_atom": 0}, "notes_on_the_results": {"notes": ["By their coarse meshes of k-points, the list's energies can be several meV off.", "The runs in the list of orders had another structure, spin state or filling of the orbitals than the ground state, so their energies don't measure the coupling of its spins.", "Spins are opposed in half of the Np–Np pairs at 4.43 Å and in all at 6.27 Å. The spins form alternating (111) layers, 3.6 Å apart. The pairs that Te bridges at over 140° are Np–Te–Np at 6.27 Å (180°), all opposed.", "This is the lowest state found from 12 collinear starts. The list's distances and energies, per Np, are from rougher runs with fewer k-points, on the structure to which parallel spins first relaxed. With the two compared states relaxed and with the full k-points, this state lies 325 meV per Np below parallel spins.", "Parallel spins gain 57 meV per Np on leaving the crystal's symmetry, under which the electrons share a degenerate level's orbitals equally. That comes from filling some of those orbitals rather than others, together with the distortion, and mostly from the filling if the atoms hardly move. The comparison of the orders allows for it.", "Spin–orbit coupling, which the search of orders leaves out, splits an f shell's levels by itself, so the real crystal may gain nothing by distorting.", "In its magnetic order, a distortion strains the crystal by up to 1.8%, which is averaged out in the structure that is given.", "Its orders lie further apart than couplings of spins could put them, mostly by their fillings of the 5f orbitals, so the order is in doubt."]}}